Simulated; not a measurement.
{"formula": "RbBH4", "space_group": "F-43m", "property": "relaxed structure and ground state", "method": {"name": "RPBE", "program": "dft", "in_general": "The crystal is relaxed with density functional theory in a plane-wave PAW code, using RPBE, a GGA functional, with spin. DFT starts from a learned potential's guess (PET-MAD or PET-OMat) where that lies near the starting structure, and from the starting structure too where the guess goes far. A few collinear magnetic orders are tried wherever a moment survives, and the relaxation keeps the starting symmetry unless such an order lowers it. All this is at 0 K, for perfectly ordered crystals, without zero-point energy, spin–orbit coupling, a Hubbard U or long-range dispersion forces.", "caveats": ["At room temperature it is cubic, with its BH₄ ions oriented at random. This is an ordered cubic model, in which they all have the same orientation."]}, "values": {"volume_Å3_per_atom": 16.23, "density_g_per_cm3": 1.71, "formation_energy_eV_per_atom": -0.369, "band_gap_eV": 6.01, "least_direct_gap_eV": 6.01, "magnetic_order": "none"}, "structure": {"cell": {"a": 7.303}, "sites": [["Rb", "4a", 0, 0, 0], ["B", "4b", 0.5, 0.5, 0.5], ["H", "16e", 0.4024, 0.4024, 0.4024]], "relaxed_in": "RPBE", "starting_structure": "a calculated one from the Materials Project", "before_relaxation": {"space_group": "F-43m", "cell": {"a": 6.906}, "sites": [["Rb", "4a", 0, 0, 0], ["B", "4b", 0.5, 0.5, 0.5], ["H", "16e", 0.3976, 0.3976, 0.3976]]}}, "notes_on_the_results": {"notes": ["Relaxed RbBH₄: space group F-43m, 6 atoms in the primitive cell, 16.23 Å³ per atom, 1.71 g/cm³", "Neighbours: Rb has 12 H at 3.11 Å. B has 4 H at 1.23 Å. H has 1 B at 1.23 Å and 3 Rb at 3.11 Å.", "Formation energy: −0.369 eV per atom, from bcc Rb (space group Im-3m), α-rhombohedral B (space group R-3m) and H₂ molecules.", "Magnetism: no moments survive from a start with parallel spins.", "Band gap (RPBE): 6.01 eV, direct, at Γ."]}, "run_times": {"this_calculation": ["The learned potential PET-MAD, first guess at the structure, which DFT may not use (6 atoms): 17 s on 4 vCPUs (Intel Xeon).", "RPBE single point (6 atoms, 5×5×5 k-mesh, spin-polarised): 4 s on 4 vCPUs (Intel Xeon).", "RPBE relaxation, 3 runs (6 atoms): from 4 s (7×7×7 k-mesh, 2 steps) to 5 s (5×5×5 k-mesh, 2 steps) on 4 vCPUs (Intel Xeon), summing to 14 s.", "RPBE single point with band energies, 2 runs (6 atoms, 5×5×5 k-mesh): 3 s (bands at 2 k-points) and 4 s (bands at 29 k-points) on 4 vCPUs (Intel Xeon).", "Together these used 2.8 vCPU-minutes."]}}